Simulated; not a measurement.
{"formula": "Ca3SiO4Cl2", "space_group": "P2_1/c", "property": "spin–orbit splittings at the band edges", "method": {"name": "r²SCAN with spin–orbit coupling", "program": "dft", "known_error": "In our tests on 11 semiconductors with no atom heavier than tellurium, r²SCAN's split-off energies were typically 5% under the measured ones (in Carrier and Wei, arXiv:cond-mat/0403409), while its gaps are usually too narrow, and its spin splittings have had only one test against measurement (Sakano et al., arXiv:1205.3005)."}, "notes": ["The bands, and so the gap, were made self-consistent with spin–orbit coupling, with no atom moved.", "The crystal has an inversion, which with time reversal keeps every level twofold, so no band's spins are split.", "Coordinates of k are in the reciprocal axes of the conventional cell.", "The remaining notes are on the crystal's structure and ground state.", "The gap in r²SCAN is typically 20 to 30% too narrow, by our tests."], "structure": {"cell": {"a": 9.806, "b": 6.716, "c": 10.853, "beta": 105.72}, "sites": [["Ca", "4e", 0.0732, 0.2179, 0.388], ["Ca", "4e", 0.3038, 0.7412, 0.4548], ["Ca", "4e", 0.4198, 0.0422, 0.7282], ["Si", "4e", 0.3805, 0.2498, 0.4699], ["O", "4e", 0.2664, 0.0833, 0.8939], ["O", "4e", 0.2793, 0.0695, 0.4957], ["O", "4e", 0.4842, 0.1975, 0.3799], ["O", "4e", 0.4849, 0.1878, 0.1086], ["Cl", "4e", 0.0087, 0.203, 0.6243], ["Cl", "4e", 0.2173, 0.6767, 0.6826]], "relaxed_in": "r²SCAN", "starting_structure": "a measured one from the Crystallography Open Database"}, "values": {"r²SCAN_gap_without_the_coupling_eV": 5.12, "r²SCAN_gap_with_the_coupling_eV": 5.12, "valence_top_at": "zone-boundary point k = (0.5, 0, 0)", "conduction_bottom_at": "Γ", "valence_spin_splitting_meV": 0, "valence_spin_splitting_coefficient_α_eV_Å": 0, "conduction_spin_splitting_meV": 0, "conduction_spin_splitting_coefficient_α_eV_Å": 0}, "ground_state": {"method": "r²SCAN", "program": "dft", "energy_above_hull_meV_per_atom": 0, "magnetic_order": "none"}, "notes_on_the_results": {"notes": ["Without the coupling, neither edge is a threefold level that lies clear of the other bands, so no split-off energy is given."]}, "run_times": {"this_property": ["r²SCAN+SOC single point with band energies (40 atoms, 18 k-points, with a search for the band edges over many further k-points): 43 s on 16 vCPUs (AMD EPYC)."]}}